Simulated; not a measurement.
{"formula": "Cu3PS4", "space_group": "I-42m", "property": "quasiparticle band gap", "method": {"name": "G₀W₀ from r²SCAN with the DFT code's correction for the incomplete basis, without phonons or spin–orbit coupling, but for the values that name the coupling", "program": "The DFT code, with the basis correction from", "known_error": "In our tests on 40 compounds of Cu, G₀W₀ from r²SCAN with the basis correction and the self-energy's diagonal alone missed 26 measured band gaps by 0.3 eV on average (by 14% in the median) and by 0.8 at worst, and was too wide in 6 and too narrow in 20. It lay from 0.19 eV below to 0.78 eV above the 14 measured optical gaps, which excitons can lower, and differed from them by 7% in the median. Spin–orbit coupling was included in those tests."}, "notes": ["For the gap with spin–orbit coupling, each band edge is moved as the coupling moves it in r²SCAN.", "Coordinates of k are in the reciprocal axes of the conventional cell."], "structure": {"cell": {"a": 5.188, "c": 10.201}, "sites": [["Cu", "2a", 0, 0, 0], ["Cu", "4d", 0, 0.5, 0.25], ["P", "2b", 0, 0, 0.5], ["S", "8i", 0.232, 0.232, 0.3805]], "relaxed_in": "r²SCAN", "starting_structure": "a calculated one from the Open Quantum Materials Database"}, "values": {"band_gap_eV": 2.03, "gap_type": "indirect", "valence_top_at": "Γ", "conduction_bottom_at": "zone-boundary point k = (0.5, 0.5, 0)", "least_direct_gap_eV": 2.16, "least_direct_gap_at": "Γ", "numerical_error_eV": 0.25, "quasiparticle_weight_at_valence_top": 0.71, "quasiparticle_weight_at_conduction_bottom": 0.76, "gap_between_the_same_states_in_r²SCAN_eV": 1.26, "gap_between_the_same_states_with_bare_exchange_eV": 9.5, "band_gap_with_spin_orbit_eV": 2.01, "least_direct_gap_with_spin_orbit_eV": 2.14}, "ground_state": {"method": "r²SCAN", "program": "dft", "energy_above_hull_meV_per_atom": 6, "band_gap_eV": 1.26, "magnetic_order": "none"}, "notes_on_the_results": {"notes": ["On 128 k-points, with the screening and the empty bands cut off at 100 eV, G₀W₀'s gap is an unconverged 1.72 eV between the final edge states. Extrapolating the mesh, from 32 and 128 points, changes that by 0.00 eV. The DFT code's own correction for the incomplete basis, taken from two further runs on that finer mesh, one without it and one with it and with the program's own choice of bands and screening cutoff, changes it by +0.31 eV. The numerical error is about ±0.25 eV, mostly from the basis. The basis's share of that error isn't measured for this crystal, but is taken as 40% of the correction, and at least 0.25 eV.", "The compact d levels of Cu converge very slowly with the basis in GW, so where they form a band edge, the gap rests on the DFT code's correction for that basis, and may be off by a few tenths of an eV.", "As is usual, this G₀W₀ takes only the self-energy's diagonal, and linearises the quasiparticle equation. The weights Z are from the runs without the basis correction.", "The DFT code gives the quasiparticle levels and their correction for the basis, and our own scripts extrapolate them in k-points and interpolate them onto a denser mesh of k-points.", "The remaining notes are on the crystal's structure and ground state.", "The crystal lies 6 meV per atom above another structure of this formula, a measured one (COD 8104123) in space group Pmn2_1."]}, "run_times": {"this_property": ["G₀W₀@r²SCAN quasiparticle energies with their ground state (8 atoms, 32 k-points, 355 bands, 100 eV screening cutoff): 20 s on 4 vCPUs (AMD EPYC).", "G₀W₀@r²SCAN quasiparticle energies with their ground state (8 atoms, 128 k-points, 355 bands, 100 eV screening cutoff): 28 s on 16 vCPUs (AMD EPYC).", "r²SCAN single point with band energies (8 atoms, 75 k-points, bands at 15 k-points): 7 s on 4 vCPUs (AMD EPYC).", "G₀W₀@r²SCAN quasiparticle energies without the basis correction, with their ground state (8 atoms, 128 k-points, 355 bands, 100 eV screening cutoff): 81 s on 4 vCPUs (Intel Xeon).", "G₀W₀@r²SCAN quasiparticle energies with the basis correction, with their ground state (8 atoms, 128 k-points, 235 bands, 100 eV screening cutoff): 84 s on 4 vCPUs (Intel Xeon).", "r²SCAN+SOC single point with band energies (8 atoms, 75 k-points, with a search for the band edges over many further k-points): 8 s on 16 vCPUs (AMD EPYC).", "Together these used 22 vCPU-minutes."]}}